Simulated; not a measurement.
{"formula": "AgCoRhF6", "space_group": "P312", "property": "phonon spectrum", "method": {"name": "harmonic phonons by finite displacements in r²SCAN+U", "program": "The DFT code for the forces and phonopy 4.13 for the dynamical matrices, with our own scripts for the force constants, their interpolation and the sums", "known_error": "In our tests of r²SCAN on magnetic insulators, mostly with a U, the highest optical frequency at Γ, without any longitudinal shift, was typically 1% from the measured one and at worst 35% (17 crystals), and the entropy, which lacks the spins' part, up to 22% too low (4). Those tests had phonopy's usual interpolation, and not this one, which hasn't been tested against measurement. It's least sure for the softest sound waves, which it can make too stiff or too soft, and so for the displacements, above all in layers, chains or molecules."}, "notes": ["The force constants are from frozen waves at 4 distinct wavevectors, on a superlattice that is at least 10 Å across.", "The LO–TO splitting is from Born charges and ε∞ found by perturbation theory with PBEsol+U, on the crystal as relaxed in PBEsol+U, with a U of 3.32 eV on Co, so the longitudinal modes and the highest frequency are less sure than the rest.", "The optical frequencies at Γ are without the shift of the longitudinal modes.", "The sums over the modes are given whether or not the crystal survives to each temperature, and leave out anharmonicity, thermal expansion and the spins' part.", "An instability between the calculated wavevectors could be missed, as could a weak one to a uniform strain.", "The Debye temperature is that of a Debye spectrum with the same mean frequency, and can lie far from the usual one, which rests on the sound waves.", "The remaining notes are on the crystal's structure and ground state.", "In our tests on five chlorides and bromides, the gap in r²SCAN with a U was up to 1.5 eV too narrow. We have tested no fluoride, whose gap may be several eV too narrow.", "r²SCAN+U can choose the wrong magnetic order, or give one to a crystal that really has none."], "caution": "The crystal's structure or ground state is in some doubt; see the notes after the results.", "values": {"has_imaginary_modes": false, "highest_frequency_cm-1": 542, "optical_frequencies_at_gamma_cm-1": [83, 97, 97, 140, 150, 150, 199, 199, 199, 219, 240, 240, 291, 291, 318, 374, 374, 407, 472, 472, 482, 482, 498, 501], "highest_longitudinal_frequency_at_gamma_cm-1": 536, "frequencies_at_zone_boundary_cm-1": {"L": [39, 46, 73, 82, 83, 114, 131, 154, 164, 168, 179, 199, 207, 237, 251, 296, 300, 331, 378, 382, 402, 475, 483, 486, 499, 502, 513], "M": [41, 55, 77, 84, 85, 95, 129, 158, 167, 177, 177, 194, 207, 236, 248, 289, 297, 331, 376, 397, 404, 474, 477, 483, 495, 500, 542], "A": [48, 48, 67, 79, 79, 112, 138, 143, 143, 201, 204, 204, 216, 244, 244, 280, 280, 324, 382, 382, 406, 468, 468, 485, 485, 500, 542]}, "dispersion_cm-1": {"(ζ, 0, 0)": {"ζ = 0": [0, 0, 0, 83, 97, 106, 140, 150, 150, 199, 199, 202, 219, 240, 246, 291, 291, 318, 375, 394, 407, 472, 473, 482, 498, 501, 536], "ζ = 1/4*": [25, 39, 75, 82, 89, 104, 119, 150, 159, 180, 203, 209, 209, 237, 242, 288, 295, 326, 376, 395, 406, 469, 475, 489, 493, 501, 539], "ζ = 1/2": [41, 55, 77, 84, 85, 95, 129, 158, 167, 177, 177, 194, 207, 236, 248, 289, 297, 331, 376, 397, 404, 474, 477, 483, 495, 500, 542]}, "(ζ, ζ, 0)": {"ζ = 0": [0, 0, 0, 83, 97, 106, 140, 150, 150, 199, 199, 202, 219, 240, 246, 291, 291, 318, 375, 394, 407, 472, 473, 482, 498, 501, 536], "ζ = 1/3*": [59, 62, 73, 74, 89, 104, 137, 139, 152, 187, 190, 192, 216, 224, 244, 286, 312, 325, 381, 392, 401, 468, 473, 483, 499, 524, 525], "ζ = 1/2": [41, 55, 77, 84, 85, 95, 129, 158, 167, 177, 177, 194, 207, 236, 248, 289, 297, 331, 376, 397, 404, 474, 477, 483, 495, 500, 542]}, "(0, 0, ζ)": {"ζ = 0": [0, 0, 0, 97, 97, 101, 140, 150, 150, 199, 199, 202, 219, 240, 240, 291, 291, 323, 375, 375, 407, 472, 472, 482, 482, 501, 533], "ζ = 1/4*": [29, 30, 47, 90, 91, 107, 140, 144, 149, 199, 201, 205, 218, 241, 243, 285, 286, 324, 378, 379, 407, 468, 473, 481, 486, 500, 538], "ζ = 1/2": [48, 48, 67, 79, 79, 112, 138, 143, 143, 201, 204, 204, 216, 244, 244, 280, 280, 324, 382, 382, 406, 468, 468, 485, 485, 500, 542]}}, "density_of_states": {"bin_width_cm-1": 40, "percent_of_modes": [2, 10, 11, 8, 10, 10, 4, 7, 4, 8, 3, 7, 12, 3]}, "mean_frequency_cm-1": 266, "mean_frequency_by_element_cm-1": {"Ag": 89, "Co": 209, "Rh": 250, "F": 308}, "debye_temperature_of_the_mean_frequency_K": 510, "widest_gap_cm-1": 59, "branch_groups": [{"branches": 15, "range_cm-1": [0, 251], "kinetic_energy_percent": {"F": 52, "Ag": 20, "Co": 15, "Rh": 13}}, {"branches": 3, "range_cm-1": [280, 332], "kinetic_energy_percent": {"F": 90}}, {"branches": 3, "range_cm-1": [374, 407], "kinetic_energy_percent": {"F": 83, "Co": 16}}, {"branches": 6, "range_cm-1": [466, 542], "kinetic_energy_percent": {"F": 84, "Rh": 16}}], "zero_point_energy_meV_per_atom": 49.5, "vibrational_free_energy_meV_per_atom": {"50 K": 49, "100 K": 46, "200 K": 32, "298 K": 9, "600 K": -102, "1000 K": -305}, "vibrational_entropy_J_per_K_mol_atoms": {"50 K": 3.1, "100 K": 8.6, "200 K": 18.6, "298 K": 26.5, "600 K": 42.4, "1000 K": 54.8}, "isochoric_heat_capacity_J_per_K_mol_atoms": {"50 K": 5.2, "100 K": 10.9, "200 K": 18.0, "298 K": 21.2, "600 K": 23.9, "1000 K": 24.5}, "isochoric_specific_heat_at_298_K_J_per_g_K": 0.496, "mean_on_site_force_constant_N_per_m": {"Ag": 59, "Co": 196, "Rh": 582, "F": 130}, "rms_displacement_along_one_axis_at_298_K_Å": {"Ag": 0.119, "Co": 0.112, "Rh": 0.101, "F": 0.136}, "rms_displacement_along_one_axis_at_0_K_Å": {"Ag": 0.045, "Co": 0.046, "Rh": 0.037, "F": 0.066}, "rms_displacement_by_axis_at_298_K_Å": {"Ag": {"c": 0.107, "perpendicular to c": 0.125}, "Co": {"c": 0.14, "perpendicular to c": 0.096}, "Rh": {"c": 0.12, "perpendicular to c": 0.091}, "F": {"c": 0.153, "perpendicular to c": 0.126}}}, "structure": {"cell": {"a": 5.348, "c": 5.122}, "sites": [["Ag", "1a", 0, 0, 0], ["Co", "1d", "1/3", "2/3", 0.5], ["Rh", "1f", "2/3", "1/3", 0.5], ["F", "6l", 0.3605, 0.0088, 0.7062]], "relaxed_in": "r²SCAN+U (U = 2.3 eV on Co)", "starting_structure": "a calculated one from the Alexandria database"}, "ground_state": {"method": "r²SCAN+U", "program": "dft", "energy_above_hull_meV_per_atom": 24, "magnetic_order": "ferromagnetic", "kind_of_order_is_decided_in_this_method": false}, "notes_on_the_results": {"notes": ["For the interpolation, each force constant, apart from the dipoles' part, which is summed by Ewald's method, is shared among its pair's periodic images, with weights that fall as the seventh power of their distance, and the shares are then adjusted to meet Born and Huang's conditions of rotational invariance and zero stress. That leaves the modes at the superlattice's own wavevectors as they were calculated.", "The zone's boundary is listed only where a wave doubles the cell. The softest mode there has 56% of its kinetic energy on Ag, 17% on Co, 16% on F and 11% on Rh. Ag moves furthest.", "The forces are those of its calculated ferromagnetic order at 0 K.", "The dispersion's lines are in the reciprocal axes of the conventional cell, and run from Γ up to the wave that doubles the primitive cell. A point with * is interpolated, which is least sure for the lowest branches, and can make a real mode imaginary, or an imaginary one real. At ζ = 0 the longitudinal modes have their shift for that direction.", "The remaining notes are on the crystal's structure and ground state.", "The magnetic order is undecided, since the lowest states are too close to rank with confidence."]}, "run_times": {"this_property": ["r²SCAN+U single point (9 atoms, 6×6×6 k-mesh, spin-polarised): 25 s on 4 vCPUs (AMD EPYC).", "r²SCAN+U single point, 46 runs (spin-polarised): from 18 s (9 atoms, 6×6×6 k-mesh) to 64 s (18 atoms, 108 k-points) on 16 vCPUs (AMD EPYC), summing to 27 min.", "PBEsol+U single point, 5 runs (9 atoms, spin-polarised): from 7 s (4×4×4 k-mesh, light settings) to 24 s (392 k-points) on 4 vCPUs (AMD EPYC), summing to 55 s.", "PBEsol+U search for the lowest filling of the orbitals, 2 runs (9 atoms, 3×3×3 k-mesh, spin-polarised, light settings): 5 to 17 s each on 4 vCPUs (AMD EPYC).", "PBEsol+U relaxation (9 atoms, 81 k-points, spin-polarised, 5 steps): 14 s on 4 vCPUs (AMD EPYC).", "PBEsol+U single point with band energies, 3 runs (9 atoms, 392 k-points, spin-polarised): from 20 s (bands at 26 k-points) to 28 s (bands at 67 k-points) on 4 vCPUs (AMD EPYC), summing to 70 s.", "PBEsol+U DFPT permittivity and Born charges with their ground state (9 atoms, 150 k-points, 6×6×6 k-mesh for the field's response in a reduced basis, 800-point k-mesh for the sum of the electric susceptibility, spin-polarised): 2.6 min on 16 vCPUs (AMD EPYC).", "phonopy, phonon spectrum and thermal properties from given force constants (9 atoms): 3 s on 4 vCPUs (AMD EPYC).", "phonopy, phonon spectrum and thermal properties from given force constants (9 atoms): 15 s on 1 vCPU (Intel Xeon).", "phonopy, phonon density of states from given force constants (9 atoms): 6 s on 1 vCPU (Intel Xeon).", "phonopy, phonon dispersion from given force constants (9 atoms): 1 s on 1 vCPU (Intel Xeon).", "Together these used 8.2 vCPU-hours."]}}